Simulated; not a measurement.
{"fragment": "C6H6", "formula": "C6H6", "abbreviations": {"C6H6": "benzene, C6H6"}, "face": "Ir(211)", "about": "Part of a network of reactions for the thermal atomic layer deposition of Ir on itself. The slab was cut from the crystal at rev-vdW-DF2's lattice (a = 3.859 Å), and is 8.5 Å thick, with its lowest 50% of atoms held. It has (111) terraces three atoms wide, between (100) steps. In rev-vdW-DF2's tests of this slab with Cl, CO and an adatom, a finer k-mesh than the energies' moved an energy of adsorption by up to 0.008 eV (0.4%), a wider cell (where the site was the same) by 0.009 eV (0.5%), and more held layers by 0.02 eV (1.2%), where the percentages are of those energies' mean size.", "method": "Plane-wave PAW DFT. rev-vdW-DF2 made the structures and vibrations, from starts that learned potentials proposed, and r²SCAN+rVV10, optB88-vdW and RPBE are single points on those structures. optB88-vdW is close kin to rev-vdW-DF2, so their agreement shows little, and RPBE has no dispersion, so it binds large fragments too weakly. A star marks what is adsorbed. Each fragment is alone in its cell on a clean face, where a film that grows is crowded and rough. Energies are electronic, with no zero-point energy unless they say so. The slab is Ir72, with its lowest 36 atoms held, in a cell of 1.09 nm² by 25 Å, with a dipole correction. Its k-mesh is 2×2 shifted for structures and 3×3 shifted for energies, which are extrapolated from a Gaussian smearing of 0.2 eV. Each energy had a search for lower electronic states. rev-vdW-DF2's also tested for a magnet, and the other methods have spin only where it found one. Free molecules and solids were relaxed in rev-vdW-DF2 too, in cells and meshes of their own, and each method has one cutoff for them and the slab. Atoms count as bonded within 1.22 times the sum of their covalent radii plus 0.1 Å, and hollows of different stacking aren't told apart. Wavenumbers are with the slab held still, so by the reduced mass the stretch of a bond to one of its atoms is too low, by up to about half where that atom is much the lighter.", "search": "The learned potential PET-MAD relaxed 112 starts, which were made by docking it at random sites. It then tried 96 changes to the lowest. Another learned potential relaxed 144 more starts. DFT relaxed 5 of the proposed structures.", "known_errors": ["Against 9 binding energies of H, O and small molecules on Ru, Rh and Ir, derived from measurements, the mean absolute error was 0.33 eV (29% of the mean size) in rev-vdW-DF2, 0.49 (43%) in r²SCAN+rVV10, 0.33 (29%) in optB88-vdW and 0.29 (25%) in RPBE. In rev-vdW-DF2, all of them were too strong. RPBE's error is mostly that of NH₃ and two alkanes, which it binds too weakly or not at all. In rev-vdW-DF2, 7 differences between them of over 0.2 eV (0.61 on average) were 25% off, and 100% had the right sign. So rev-vdW-DF2 missed our pass mark (0.2 eV and 25%, with differences under 50% off and 85% right in sign). Trends between faces are barely tested. No measured case had a halogen, a precursor or a large ligand, or was on Mo or a compound.", "A random 75 early fragments were searched again, about three times as hard and from another seed. In rev-vdW-DF2 that found a state over 0.1 eV lower (3% of a mean formation energy) in 6 of them, by at most 0.8 eV. The larger ones among them had had about 50 to 65 starts on PET-MAD, where later ones have 112."], "first_starts_that_became_something_else_on_PET-MAD": {"cyclo[CCHCHCHCHCH]* + H*": 19, "cyclo[CCCHCHCHCH]* + 2 H*": 1}, "adsorption_energy_eV": {"reaction": "C6H6(g) → C6H6*", "rev-vdW-DF2": -2.67, "r²SCAN+rVV10": -3.14, "optB88-vdW": -2.47, "RPBE": -1.11, "range": "2.03 eV, 86% of their mean size (0.67 eV without RPBE)", "signs": "agree"}, "formation_energy_eV": {"reaction": "6 CH4(g) → C6H6* + 9 H2(g)", "rev-vdW-DF2": 3.69, "r²SCAN+rVV10": 4.13, "optB88-vdW": 3.81, "RPBE": 5.89, "range": "2.20 eV, 50% of their mean size (0.44 eV without RPBE)", "signs": "agree"}, "desorption": {"about": "Whole, by detailed balance with an ideal gas, assuming that every collision sticks with no barrier, on 15 sites a nm². It may react sooner. The adsorbate's atoms vibrate harmonically on a rigid slab, with imaginary modes and those under 50 cm⁻¹ raised to that, which understates the entropy of what is loosely bound.", "°C": [200, 300, 400], "rev-vdW-DF2_zero_point_change_on_adsorbing_eV": 0.0, "free_energy_of_adsorption_at_10_Pa_eV": {"rev-vdW-DF2": [-1.36, -1.08, -0.82], "r²SCAN+rVV10": [-1.82, -1.55, -1.28], "optB88-vdW": [-1.15, -0.88, -0.61], "RPBE": [0.2, 0.48, 0.74]}, "log10_rate_constant_per_s": {"rev-vdW-DF2": [-10.5, -5.6, -2.2], "r²SCAN+rVV10": [-15.4, -9.7, -5.7], "optB88-vdW": [-8.3, -3.8, -0.7], "RPBE": [6.1, 8.1, 9.5], "range": [21.5, 17.8, 15.2], "range_without_RPBE": [7.1, 5.9, 5.0]}}, "in_rev-vdW-DF2": {"bonded": "C to 1 Ir (×6)", "bonds_to_the_slab_Å": {"C1–Ir(s)": [2.29], "C3–Ir(s)": [2.29], "C5–Ir(s)": [2.15], "C7–Ir(s)": [2.21], "C9–Ir(s)": [2.21], "C11–Ir(s)": [2.15]}, "own_bonds_Å": {"C1–C3": 1.42, "C3–C5": 1.47, "C5–C7": 1.44, "C7–C9": 1.46, "C1–C11": 1.47, "C9–C11": 1.44}, "bader_charge_e": -0.07, "bader_charges_e": {"C1": -0.07, "C3": -0.07, "C5": -0.09, "C7": -0.07, "C9": -0.07, "C11": -0.09}, "work_function_eV": {"clean": 5.53, "with_it": 4.54}, "d_band_centre_of_the_bonded_atoms_when_clean_eV": -2.03, "largest_move_of_a_slab_atom_Å": 0.2, "wavenumbers_cm-1": "115 117 126 312 356 373 454 503 551 558 622 788 821 830 857 866 876 883 936 945 983 1098 1109 1129 1294 1326 1361 1365 1414 1435 3059 3063 3071 3076 3080 3085", "poses_and_their_eV_above_it_on_the_structures_mesh": [["C to 1 Ir (×6)", 0.0], ["C to 1 Ir (×4)", 0.23]], "structure_Å": "C1 0.00 0.00 1.65; H2 -1.01 -0.39 1.78; C3 1.10 -0.90 1.65; H4 0.92 -1.97 1.78; C5 2.45 -0.39 1.95; H6 3.17 -1.11 2.35; C7 2.68 1.01 2.15; H8 3.61 1.34 2.62; C9 1.55 1.93 2.15; H10 1.69 2.91 2.62; C11 0.22 1.43 1.95; H12 -0.63 1.98 2.35; Ir(s) 0.58 -0.41 -0.53; Ir(s) 3.09 0.42 0.06; Ir(s) 0.89 2.22 0.06"}, "run_times": ["a search for a fragment's poses with the learned potential PET-MAD (84 atoms): 543 s on 16 vCPUs (AMD EPYC).", "relaxations with a learned potential, and not DFT (84 atoms): 29 s on one shared H100.", "rev-vdW-DF2 relaxation of a slab, 6 runs (72 to 84 atoms): 37 to 324 s each on 16 vCPUs (AMD EPYC, Intel Xeon).", "rev-vdW-DF2 single point on a slab, with a search for lower electronic states, 3 runs (72 to 84 atoms): 23 to 742 s each on 16 vCPUs (AMD EPYC, Intel Xeon).", "r²SCAN+rVV10 single point on a slab, with a search for lower electronic states, 2 runs (72 to 84 atoms): 120 to 170 s each on 16 vCPUs (AMD EPYC).", "optB88-vdW single point on a slab, with a search for lower electronic states, 2 runs (72 to 84 atoms): 48 to 80 s each on 16 vCPUs (AMD EPYC).", "RPBE single point on a slab, with a search for lower electronic states, 2 runs (72 to 84 atoms): 37 to 47 s each on 16 vCPUs (AMD EPYC).", "rev-vdW-DF2 force constants of an adsorbate by finite differences in the DFT code, 2 runs (84 atoms): 692 to 1,204 s each on 16 vCPUs (AMD EPYC)."]}